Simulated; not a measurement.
{"formula": "Pu2HBr3", "space_group": "C2/m", "property": "magnetic ground state among collinear orders", "method": {"name": "r²SCAN+rVV10", "program": "dft", "known_error": "On compounds of Ce, Yb and the actinides in our tests, it told rightly whether a magnet has a net moment or is an antiferromagnet in 29 of 41, and gave moments to 30 of 43 that have no magnetic order."}, "notes": ["The moments are spins alone, and a site's is that within a sphere whose radius is about 0.4 of its atom's shortest bond.", "A label such as Pu1 counts that element's sites, in the structure's order.", "The values with spin–orbit coupling rest on a further run, with no atom moved and the spins started along c. All the others leave it out. A small change in an actinide's spin doesn't show that the coupling matters little.", "A partly filled 5f shell has several states in r²SCAN, and a calculation can end in one that is up to 0.1 eV per atom above the lowest, with another gap and another ranking of the magnetic orders. In our tests, r²SCAN's volumes for metals with moments on plutonium ran from 6% too small to 10% too large.", "The moments on plutonium are the spins alone, without the orbital moment, which opposes the spin and is usually as large or larger. The real moments on plutonium, and their order, may be quite different, and in many such metals they vanish. With five 5f electrons plutonium's real moment is about 1 μB at most, and with six it is zero, so a larger spin here doesn't mean a larger real moment.", "The fillings of the 5f orbitals in these states weren't compared, so some of the difference between them may not be a coupling of the spins.", "DFT can miss strong correlation in the 5f bands of plutonium, so the real states at the Fermi level may be quite different.", "Without a U, r²SCAN+rVV10 can turn an insulating oxide or halide with moments into a metal.", "r²SCAN+rVV10 can give a metal moments that are too large, or that the real one lacks, and can choose the wrong order."], "caution": "Some of these results are doubtful; see the notes after them.", "values": {"magnetic_order": "antiferromagnetic", "kind_of_order_is_decided_in_this_method": true, "net_moment_μB_per_formula_unit": 0.0, "site_moments_μB": {"Pu1": [4.77, -4.77], "Pu2": [4.77, -4.77]}, "with_spin_orbit": {"sizes_of_spin_moments_μB": {"Pu": 4.58}}, "without_it_on_the_same_k_points": {"sizes_of_spin_moments_μB": {"Pu": 4.77}}, "list_of_orders": [{"order": "the ground state's order (spins opposed in half of the Pu1–Pu2 pairs at 4.05 Å, all of the Pu1–Pu1 pairs at 4.07 Å, none of the Pu1–Pu2 pairs at 6.12 Å and none of the Pu2–Pu2 pairs at 7.28 Å)", "energy_meV_per_magnetic_atom": -8.8}, {"order": "spins opposed in half of the Pu1–Pu2 pairs at 4.05 Å, all of the Pu1–Pu1 pairs at 4.07 Å, all of the Pu1–Pu2 pairs at 6.12 Å and all of the Pu2–Pu2 pairs at 7.28 Å", "energy_meV_per_magnetic_atom": -7.7}, {"order": "spins opposed in half of the Pu1–Pu2 pairs at 4.05 Å, all of the Pu1–Pu1 pairs at 4.07 Å, none of the Pu1–Pu2 pairs at 6.12 Å and all of the Pu2–Pu2 pairs at 7.28 Å", "energy_meV_per_magnetic_atom": -4.5}, {"order": "parallel spins", "energy_meV_per_magnetic_atom": 0}]}, "structure": {"cell": {"a": 15.894, "b": 4.113, "c": 10.732, "beta": 115.84}, "sites": [["Pu", "4i", 0.085, 0, 0.4529], ["Pu", "4i", 0.3616, 0, 0.1975], ["H", "4i", 0.0822, 0, 0.674], ["Br", "4i", 0.1522, 0, 0.0121], ["Br", "4i", 0.2691, 0, 0.3807], ["Br", "4i", 0.4454, 0, 0.7664]], "relaxed_in": "r²SCAN+rVV10", "starting_structure": "a calculated one from the Alexandria database"}, "ground_state": {"method": "r²SCAN+rVV10", "program": "dft", "energy_above_hull_meV_per_atom": 34}, "notes_on_the_results": {"notes": ["By their coarse meshes of k-points, the list's energies can be several meV off.", "Spins are parallel out to 3.27 Å, and opposed in half of the Pu1–Pu2 pairs at 3.98 Å and in half at 4.03 Å. The spins form alternating (111) layers, 3.5 Å apart. The pairs that Br bridges at over 140° are Pu–Br–Pu at 6.11 Å (155°), all parallel.", "This is the lowest state found from 27 collinear starts. The list's distances and energies, per Pu, are from rougher runs with fewer k-points, on the structure relaxed from parallel spins. With the two compared states relaxed and with the full k-points, this state lies 20 meV per Pu below parallel spins. The list leaves out further states, from −3.8 up.", "In its magnetic order, a distortion strains the crystal by up to 1.5% and shifts atoms by up to 0.06 Å, which is averaged out in the structure that is given. Before that averaging, Pu2 has 2 H at 2.39 and 2.44 Å."]}}